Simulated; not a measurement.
{"formula": "BaY2Se4", "space_group": "Cmcm", "property": "refractive index and optical absorption", "method": {"name": "r²SCAN+rVV10 by independent particles, moved to HSE06's gap, without excitons, local fields, phonons or spin–orbit coupling", "program": "dft", "known_error": "In our tests on 54 crystals with direct gaps over 1.2 eV, it missed the refractive index measured below the gap by 3% on average, while Abbe numbers were about a quarter too high, and absorption near the edge was often only half the measured."}, "notes": ["The onsets share the error of HSE06's gap. In our tests on 150 semiconductors to which it gave 1 to 4 eV, HSE06 missed the measured gap by 0.3 eV on average, and was up to about 1 eV too narrow in ionic ones.", "Coordinates of k are in the reciprocal axes of the conventional cell.", "The remaining notes are on the crystal's structure and ground state.", "The gap in r²SCAN+rVV10 is typically 20 to 30% too narrow, by our tests."], "caution": "Some of these results are doubtful; see the notes after them.", "structure": {"cell": {"a": 4.185, "b": 13.632, "c": 14.139}, "sites": [["Ba", "4c", 0, 0.1102, 0.25], ["Y", "8f", 0, 0.3651, 0.0666], ["Se", "4a", 0, 0, 0], ["Se", "4c", 0, 0.4352, 0.25], ["Se", "8f", 0, 0.2681, 0.6124]], "relaxed_in": "r²SCAN+rVV10", "starting_structure": "a calculated one from the Alexandria database"}, "values": {"refractive_index_at_long_wavelengths": 2.48, "electronic_permittivity": 6.16, "refractive_index_at_589_nm": 2.69, "refractive_index_at_589_nm_by_polarisation": {"along a": 2.71, "along b": 2.68, "along c": 2.66}, "birefringence_at_long_wavelengths": 0.032, "birefringence_at_589_nm": 0.052, "abbe_number": null, "onset_of_direct_absorption_at_1_per_μm_eV": 2.47, "onset_above_band_gap_eV": 0.71, "onset_of_direct_absorption_at_10_per_μm_eV": 3.37, "direct_absorption_at_589_nm_per_μm": 0.13, "efficiency_of_an_ideal_solar_cell_0.5_μm_thick_by_direct_absorption_percent": 10.3}, "ground_state": {"method": "r²SCAN+rVV10", "program": "dft", "energy_above_hull_meV_per_atom": 27, "magnetic_order": "none"}, "notes_on_the_results": {"notes": ["Every transition is moved up by 0.46 eV, which makes the least direct gap 2.07 eV, as in HSE06. The band gap in HSE06 is 1.76 eV, and without phonons nothing is absorbed between the two.", "The transition across r²SCAN+rVV10's least direct gap, at a point near k = (0, 1, 0.17), is weak: its Kane energy 2|p|²/m is 0.03 eV, as a mean over polarisations (0.00 along a, 0.08 along b and 0.00 along c). The first transition at that point whose mean Kane energy is 1 eV or more lies 0.95 eV higher.", "Direct absorption that is under 1 per μm, but can still matter in a thick piece, begins at the least direct gap of 2.07 eV.", "Some polarisation reaches 1 per μm at 2.24 eV, and at 2.98 eV all of them do, a spread of 0.74 eV. By axis, it is first reached at 2.43 eV along a, 2.24 eV along b and 2.98 eV along c. In between, the strongest absorption falls back to 2.0 per μm, at 2.85 eV.", "Up to 9 eV, the mean ε₂, smoothed by 0.1 eV, has peaks of 9.5 at 4.3 eV and 8.0 at 6.6 eV.", "Light of 589 nm lies above the direct gap, so the index there is the real part of a complex one, which we haven't tested and which can change fast with the wavelength. The mean index rises by 0.1720 from 656 to 486 nm, for an Abbe number of 9.8, which doesn't count, since the crystal absorbs at or near those wavelengths.", "Sunlight (AM1.5G) offers 20.8 mA/cm² above the band gap of 1.76 eV, of which a film 500 nm thick on a mirror, with no reflection at its front, absorbs 7.8 by direct transitions. With only the radiative loss of a perfect absorber with that gap, a film's efficiency would be 10.3%. With so indirect a gap a real film also absorbs with a phonon's help, as silicon does, and could be far more efficient.", "Spin–orbit coupling, which is left out, narrows the band gap by 0.14 eV, but hardly changes the least direct one.", "The remaining notes are on the crystal's structure and ground state.", "The crystal lies 27 meV per atom above another structure of this formula, one from the Materials Project in space group Pnma."]}, "run_times": {"this_property": ["HSE06 single point with band energies (14 atoms, 40 k-points, bands at 3 k-points): 15 s on 32 vCPUs (AMD EPYC).", "r²SCAN+rVV10 single point with independent-particle optics (14 atoms, 48 k-points, 24-point k-mesh for the optics, 198 bands, k·p interpolation between the k-points): 3.3 min on 4 vCPUs (AMD EPYC).", "r²SCAN+rVV10 single point with independent-particle optics (14 atoms, 48 k-points, 1 k-point for the optics, 57 empty bands): 74 s on 4 vCPUs (AMD EPYC).", "Together these used 26 vCPU-minutes."]}}